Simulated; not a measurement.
{"formula": "LuBiO2", "space_group": "R-3m", "property": "surface energy and work function", "of": {"face": "(0 0 0 1)", "terminations": ["O, with Lu at 1.06 Å beneath it as cut", "Bi, with O at 2.39 Å beneath it as cut"]}, "method": {"name": "r²SCAN on a slab", "program": "dft", "known_error": "In our r²SCAN tests, work functions were 0.2 eV too low on average and up to 0.7 (37 faces of 16 crystals), and five elements' mean surface energies within 21% of measurement; compounds' are untested."}, "notes": ["The surface stress is rough: in our test on one face of a metal, it went from 0.8 to 1.9 N/m with the mesh and the thickness.", "The cut breaks 9.8 Bi–O (2.39 Å) bonds per nm², for the two new faces together.", "The slab's two sides differ, so its energy and stress are their means, and any pair of numbers is in the order of the terminations.", "The slab is bare and stoichiometric. A learned potential (PET-OMat) chose its cut and starting positions, from which r²SCAN relaxed it, with its middle held. A reconstruction may have been missed, and no other thickness was tried.", "The values leave out spin–orbit coupling."], "values": {"mean_surface_energy_J_per_m2": 0.88, "work_function_eV": [7.02, 3.55], "mean_tensile_surface_stress_averaged_over_directions_N_per_m": 0.8, "outer_atoms_move_out_from_slab_middle_A": [{"O": -0.26}, {"Bi": -0.08}]}, "structure": {"cell": {"a": 3.426, "c": 20.675}, "sites": [["Lu", "3a", 0, 0, 0], ["Bi", "3b", 0, 0, 0.5], ["O", "6c", 0, 0, 0.3846]], "relaxed_in": "r²SCAN", "starting_structure": "a calculated one from the Alexandria database", "slab": {"atoms": 8, "thickness_A": 13.8, "surface_cell": {"a": 3.43, "b": 3.43, "gamma": 120.0}}}, "ground_state": {"method": "r²SCAN", "program": "dft", "energy_above_hull_meV_per_atom": 114, "magnetic_order": "none"}, "run_times": {"this_property": ["The learned potential PET-OMat, first guess at the structure, which DFT may not use (4 atoms): 13 s on 4 vCPUs (AMD EPYC).", "The learned potential PET-OMat, screening and relaxations of candidate slabs, 3 runs (at most 112 atoms): from 27 s (1 face) to 3.7 min (12 faces) on 16 vCPUs, summing to 4.8 min.", "r²SCAN relaxation in a fixed cell, 2 runs (cell with vacuum): 41 s (8 atoms, 121 k-points, 5 steps) and 3.0 min (20 atoms, 66 k-points, 7 steps) on 4 vCPUs (Intel Xeon).", "r²SCAN relaxation in a fixed cell (40 atoms, 36 k-points, cell with vacuum, 6 steps): 2.2 min on 16 vCPUs (Intel Xeon).", "r²SCAN single point, 4 runs: from 38 s (8 atoms, 256 k-points, cell with vacuum) to 1.8 min (20 atoms, 128 k-points, cell with vacuum) on 4 vCPUs, summing to 4.2 min.", "r²SCAN single point, 2 runs: 33 s (8 atoms, 1,472 k-points) and 2.2 min (40 atoms, 64 k-points, cell with vacuum) on 16 vCPUs (Intel Xeon).", "Together these used 3.2 vCPU-hours.", "These runs were for 3 cuts of its faces together."]}}